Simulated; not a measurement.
{"formula": "Mg2CoGa", "space_group": "P6_3/mmc", "property": "magnetic ground state among collinear orders", "method": {"name": "r²SCAN", "program": "dft", "known_error": "On metals of V to Ni other than oxides and halides in our tests, it told rightly whether a magnet has a net moment or is an antiferromagnet in 82 of 96, made strong magnets' net moments 14% too large on average, and gave moments to 13 of 22 that have no magnetic order. Its competing phases and elements may have used any of our builds. Put on one zero, their energies agreed within 0.13 meV per atom in nine of ten, but about one magnetic run in fifty ended in another state."}, "notes": ["The moments are spins alone, and a site's is that within a sphere whose radius is about 0.4 of its atom's shortest bond.", "r²SCAN puts the magnetic metals Cr, Fe and Co too low in energy beside many of their compounds, so one that has been made can seem unstable, most of all where that element is among its competing phases.", "Plain r²SCAN's moments in the antiferromagnetic metals that we tested were about right where the measured ones are large, but 1 to 2 μB too high where those are about 2 μB or less. Plain r²SCAN also gives moments, small or large, to many metals that have no magnetic order."], "caution": "Some of these results are doubtful; see the notes after them.", "values": {"magnetic_order": "antiferromagnetic", "kind_of_order_is_decided_in_this_method": true, "net_moment_μB_per_formula_unit": 0.0, "site_moments_μB": {"Co": [1.08, -1.08]}, "list_of_orders": [{"order": "the ground state's order (spins opposed in 2/3 of the Co–Co pairs at 4.17 Å, half at 4.99 Å and half at 6.50 Å)", "energy_meV_per_magnetic_atom": -32}, {"order": "spins opposed in 2/3 of the Co–Co pairs at 4.17 Å, 1/3 at 4.99 Å and all at 6.50 Å", "energy_meV_per_magnetic_atom": -24}, {"order": "spins opposed in 2/3 of the Co–Co pairs at 4.17 Å, 2/3 at 4.99 Å and none at 6.50 Å", "energy_meV_per_magnetic_atom": -23}, {"order": "spins opposed in 2/3 of the Co–Co pairs at 4.17 Å, 1/3 at 4.99 Å and 2/3 at 6.50 Å (0.9 μB on Co)", "energy_meV_per_magnetic_atom": -13.0}, {"order": "parallel spins (0.4 μB on Co)", "energy_meV_per_magnetic_atom": 0}]}, "structure": {"cell": {"a": 4.207, "c": 8.705}, "sites": [["Mg", "4f", "1/3", "2/3", 0.5853], ["Co", "2c", "1/3", "2/3", 0.25], ["Ga", "2b", 0, 0, 0.25]], "relaxed_in": "r²SCAN", "starting_structure": "a calculated one from the Alexandria database"}, "ground_state": {"method": "r²SCAN", "program": "dft", "energy_above_hull_meV_per_atom": 119}, "notes_on_the_results": {"notes": ["By their coarse meshes of k-points, the list's energies can be several meV off.", "Spins are opposed in 2/3 of the Co–Co pairs at 4.21 Å and in half at 4.98 Å. The spins form alternating (101) layers, 3.4 Å apart.", "This is the lowest state found from nine collinear starts. The list's distances and energies, per Co, are from rougher runs with fewer k-points, on the structure relaxed from parallel spins. With the two compared states relaxed and with the full k-points, this state lies 44 meV per Co below parallel spins. The list leaves out further states, from +9.7 up.", "In its magnetic order, a distortion strains the crystal by up to 1.0% and shifts atoms by up to 0.01 Å, which is averaged out in the structure that is given."]}}